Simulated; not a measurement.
{"formula": "FeI2", "space_group": "C2/m", "property": "the paramagnet's gap, local moment and mass enhancement, from its frontier d bands alone", "method": {"name": "DMFT on the frontier bands, starting from the crystal as relaxed in r²SCAN+U+rVV10 (U = 2.5 eV on Fe)", "program": "w2dynamics 1.1.5; Quantum ESPRESSO 7.5; our DFT code; TRIQS 4.0.2", "settings": {"bands": "r2scan", "kelvin": 600}, "run_in": "r²SCAN+DMFT on the frontier bands at 600 K", "in_general": "Dynamical mean-field theory, by quantum Monte Carlo without magnetic order, on only the r²SCAN d bands at the Fermi level, which must stand apart. U and J come from the constrained RPA, raised by 15% (PBEsol's by 30%) where only some d orbitals count. Only density–density terms are kept. Correlations between atoms, spin–orbit coupling and other bands, which may narrow a gap, are left out. Quantum ESPRESSO gives the bands, our DFT code U and J, w2dynamics the impurity's solution, and TRIQS the lattice sums. Our own scripts choose the bands, run the loop, fit the self-energy, and derive gaps, masses and γ."}, "values": {"paramagnet's_state_by_DMFT_on_the_frontier_bands_(insulator_semimetal_bad_metal_damped_metal_or_Fermi_liquid)": null, "paramagnet's_gap_by_DMFT_on_the_frontier_bands_in_eV": null, "gap_clear_of_the_other_bands_in_DMFT_on_the_frontier_bands": null, "mass_enhancement_by_DMFT_on_the_frontier_bands": null, "electronic_heat_capacity_coefficient_γ_by_DMFT_on_the_frontier_bands_per_formula_unit_in_mJ/(mol_K²)": null, "paramagnet's_lasting_local_moment_along_one_axis_by_DMFT_on_the_frontier_bands_in_μB": null, "instantaneous_local_moment_along_one_axis_by_DMFT_on_the_frontier_bands_in_μB": null}, "structure": {"cell": {"a": 7.097, "b": 4.024, "c": 6.782, "beta": 90.2}, "sites": [["Fe", "2a", 0, 0, 0], ["I", "4i", 0.3333, 0, 0.7599]], "relaxed_in": "r²SCAN+U+rVV10 (U = 2.5 eV on Fe)", "starting_structure": "a calculated one from the Materials Project"}, "notes_on_the_results": {"notes": ["DMFT of the paramagnet at 600 K, by w2dynamics and TRIQS on Fe's d bands alone, which in Quantum ESPRESSO's r²SCAN (with PBEsol's pseudopotentials) without spin are 2.17 eV wide and hold 6 electrons in five orbitals on each Fe. The constrained RPA, by our DFT code, gives U = 3.6 and J = 0.50 eV. Without spin, r²SCAN split the d orbitals of the high-spin salts Li₆MnCl₈, MnPS₃ and CoCl₂ about twice as far as PBEsol did.", "The loop did not settle: the Monte Carlo's chains were in different spin states of Fe. That happens close to a Mott transition or a change of spin state, and in a lightly doped Mott insulator. The state and numbers below are only those of its last iterations, and don't count as results.", "The paramagnet is an insulator, with a gap of 1.6 eV, where the bands have a gap of 1.2 eV. That counts these bands alone. In r²SCAN the nearest others lie 1.3 eV below the Fermi level and 2.9 eV above it, which is outside the gap if it opens evenly about that level.", "The number of electrons on each Fe fluctuates by ±0.14. Electrons in each orbital, lowest level first (x lies along a, and z at right angles to a and b): t₂g (dz²) 1.51; t₂g 1.25; t₂g 1.23; eg 1.00; eg 1.00. The bands have 1.97, 1.97, 1.97, 0.05 and 0.05.", "Its moment is 3.99 μB at any instant, as a root mean square along one axis, and 3.99 μB of that lasts rather than being screened. The states peak at roughly −3.8, −2.4, −0.8, +1.0 and +2.6 eV from the middle of the gap."]}, "run_times": {"this_calculation": ["Quantum ESPRESSO, r²SCAN ground state and orbital-projected bands (3 atoms): 2.6 min on 16 vCPUs (AMD EPYC)."]}}